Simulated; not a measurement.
{"formula": "BaYZn3GaO7", "space_group": "P6_3mc", "property": "surface energy and band edges", "of": {"face": "(0 0 0 1)", "terminations": ["3 Zn, with 3 O at 0.52 Å beneath it as cut", "Ba, with 3 O at 0.29 Å beneath it as cut"]}, "method": {"name": "r²SCAN on a slab", "program": "dft"}, "notes": ["The cut breaks 8.6 Ba–O (2.82 Å) and 8.6 Zn–O (1.99 Å) bonds per nm², for the two new faces together.", "The slab's two sides differ, so its energy and stress are their means, and any pair of numbers is in the order of the terminations.", "The slab is bare and stoichiometric. A learned potential (PET-OMat) chose its cut.", "The remaining notes are on the crystal's structure and ground state.", "The gap in r²SCAN is typically 20 to 30% too narrow, by our tests."], "caution": "Some of these results are doubtful; see the notes after them.", "structure": {"cell": {"a": 6.336, "c": 10.304}, "sites": [["Ba", "2b", "1/3", "2/3", 0], ["Y", "2b", "1/3", "2/3", 0.3488], ["Zn", "6c", 0.1708, 0.8292, 0.6643], ["Ga", "2a", 0, 0, 0.4137], ["O", "2a", 0, 0, 0.2326], ["O", "6c", 0.1588, 0.8412, 0.4719], ["O", "6c", 0.4929, 0.5071, 0.2144]], "relaxed_in": "r²SCAN", "starting_structure": "a calculated one from the Materials Project", "slab": {"atoms": 52, "thickness_A": 20.6, "surface_cell": {"a": 6.34, "b": 6.34, "gamma": 120.0}}}, "values": {"mean_surface_energy_J_per_m2": null, "ionisation_energy_eV": null, "electron_affinity_eV": null}, "ground_state": {"method": "r²SCAN", "program": "dft", "energy_above_hull_meV_per_atom": 0, "magnetic_order": "none"}, "notes_on_the_results": {"notes": ["As cut, the slab has an electric field inside, from a polar cut or from charge that passes between its sides, and it wasn't relaxed. Another termination of this face needn't have one. Such a field tilts a slab's levels, and makes its energy depend on its thickness. So its figures are unreliable, and none is given as a value."], "on_the_method": {"known_error": "None applies, since it gives no value."}}, "run_times": {"this_property": ["The learned potential PET-OMat, first guess at the structure, which DFT may not use (26 atoms): 9 s on 4 vCPUs (Intel Xeon).", "The learned potential PET-OMat, screening and relaxations of candidate slabs, 6 runs: from 3.7 min (at most 128 atoms, 1 face) to 14 min (at most 128 atoms, 9 faces) on 16 vCPUs (AMD EPYC), summing to 41 min.", "r²SCAN single point, 18 runs: from 23 s (52 atoms, 8 k-points, cell with vacuum) to 15 min (130 atoms, 45 k-points, cell with vacuum) on 16 vCPUs (AMD EPYC), summing to 58 min.", "r²SCAN single point, 6 runs: from 13 s (26 atoms, 48 k-points) to 52 s (26 atoms, 56 k-points) on 4 vCPUs (AMD EPYC), summing to 3.3 min.", "r²SCAN relaxation in a fixed cell, 4 runs (cell with vacuum): from 21 s (52 atoms, 6 k-points, 6 steps) to 2.6 min (156 atoms, 4 k-points, 9 steps) on 16 vCPUs (AMD EPYC), summing to 4.9 min.", "r²SCAN single point with band energies, 2 runs (cell with vacuum): 83 s (78 atoms, 8 k-points, bands at 14 k-points) and 3.7 min (156 atoms, 4 k-points, bands at 12 k-points) on 16 vCPUs (AMD EPYC).", "r²SCAN single point with band energies, 2 runs (26 atoms, bands at 1 k-point): 16 s (32 k-points) and 18 s (48 k-points) on 4 vCPUs (AMD EPYC).", "HSE06 single point (26 atoms, 48 k-points): 39 s on 16 vCPUs (AMD EPYC).", "HSE06 single point, 2 runs (4 k-points, cell with vacuum): 56 s (52 atoms) and 4.8 min (104 atoms) on 16 vCPUs (AMD EPYC).", "Together these used 31 vCPU-hours.", "These runs were for 7 cuts of its faces together."]}}